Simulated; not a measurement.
{"formula": "Ca2PtAs2", "space_group": "C2/m", "property": "optical response and colour of a metal", "method": {"name": "r²SCAN", "program": "dft", "known_error": "In our tests on 21 metals, its reflectance near 633 nm missed the measured one by 4 percentage points in the median, but by 19 to 28 in copper, TiN and AuAl₂, and in an earlier test by 38 in VN."}, "notes": ["The spectrum is that of independent particles, without local fields or spin–orbit coupling. The free electrons' damping isn't calculated, but taken as 0.1 eV. The transitions between bands are smeared by 0.1 eV, and their lifetimes, which would smooth peaks and dips, are left out.", "A reflectance is a flat surface's at normal incidence, and the colour is that of its mirror reflection in daylight. They and ε are means over polarisations. The film is free-standing and has that mean ε, and the sunlight is AM1.5G. The sphere is far smaller than the wavelength, and a value for a range is a mean over photon energy.", "The lowest plasmon is taken as the first energy at which ε₁ rises through zero with an ε₂ under 2, or under 5 if that zero is sharp. The strongest peak of energy loss can lie far higher. Over 8 eV ε₁ often grazes zero, so the plasmon can be many eV wide, and another zero could have counted. Its energy hasn't been tested against measurement."], "structure": {"cell": {"a": 10.631, "b": 4.356, "c": 10.804, "beta": 115.86}, "sites": [["Ca", "4i", 0.0913, 0, 0.4003], ["Ca", "4i", 0.2949, 0, 0.8599], ["Pt", "4i", 0.4364, 0, 0.1864], ["As", "4i", 0.0282, 0, 0.8994], ["As", "4i", 0.3744, 0, 0.3866]], "relaxed_in": "r²SCAN", "starting_structure": "a calculated one from the Alexandria database"}, "values": {"unscreened_plasma_energy_of_free_electrons_eV": 2.28, "least_unscreened_plasma_energy_over_polarisations_eV": 1.68, "polarisation_of_plasmon_and_onset": "in the direction in which the crystal conducts best", "lowest_plasmon_eV": 14.83, "interband_onset_eV": null, "reflectance_percent": {"450 nm": 37, "550 nm": 39, "633 nm": 40, "650 nm": 40}, "permittivity_at_633_nm": {"ε1": 7.1, "ε2": 12}, "interband_ε2": {"0.5 eV": 7.4, "0.75 eV": 11, "1 eV": 12, "1.25 eV": 13, "1.5 eV": 12, "2 eV": 12, "3 eV": 11, "5 eV": 7.1}, "colour_CIELAB": {"L*": 69, "a*": -1, "b*": 2, "C*": 2}, "sunlight_absorbed_by_an_opaque_piece_percent": 60, "daylight_through_a_10_nm_film_percent": 36, "width_of_hyperbolic_range_eV": 0.0, "absorption_of_a_small_sphere_in_water_um2_per_um3": {"400 to 700 nm": 14, "700 to 1350 nm": 5.7}, "mean_interband_ε2_from_800_to_2500_nm": 12}, "ground_state": {"method": "r²SCAN", "program": "dft", "energy_above_hull_meV_per_atom": 78, "magnetic_order": "none"}, "notes_on_the_results": {"notes": ["The free electrons' plasma energy is 2.28 eV (3.0 along b, 2.0 nearly perpendicular to the ab plane and 1.7 at 4° from a). The plasmon is given for light polarised in the direction in which the crystal conducts best. That polarisation's ε₁ first rises through zero at 0.85 eV, but with an ε₂ of 11 that is too damped to count as a plasmon. The lowest zero that is sharp, or has little loss, is the plasmon at 14.83 eV.", "Up to 8 eV, the mean ε₂ of the transitions between bands has a local peak of 13 at 1.3 eV. For light polarised in the direction in which the crystal conducts best, the ε₂ of the transitions between bands is already over 1 at 0.3 eV, the lowest energy that is looked at, so no onset is given. A clear window, in which it stays under 1 just above the plasmon, is looked for only where the plasmon lies under 5 eV.", "At 633 nm, by axis, ε is 4.5 + 15i nearly perpendicular to the ab plane, 7.4 + 13i at 5° from a and 9.4 + 7.8i along b. Depending on the polarisation, the reflectance runs from 34 to 45%, a contrast of 11 points.", "The absorption of a small sphere of it in water has no strong, clear peak between 0.5 and 5 eV, but rises to 51 μm² per μm³ by 5 eV. The sphere's plasmon needs ε₁ near −3.5 and a small ε₂.", "From 5.98 eV to 7.32 eV, ε₁ is negative for one polarisation and positive for another, and that is the widest of several such stretches. But to count as hyperbolic it has to be larger in size than ε₂ in both, and no such range is 0.05 eV wide. Within that stretch it comes nearest at 6.66 eV, where ε is −1.2 + 7.1i at 19° from c and 0.79 + 5.0i at 45° from a."]}, "run_times": {"this_property": ["r²SCAN single point with independent-particle optics (10 atoms, 288 k-points, 144-point k-mesh for the optics, 163 bands, k·p interpolation between the k-points): 54 s on 16 vCPUs (AMD EPYC)."]}}